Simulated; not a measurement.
{"formula": "MgGeN2", "space_group": "I-42d", "property": "point defect", "of": {"defect": "Ni on Mg's site"}, "method": {"name": "r²SCAN supercell at one k-point, searched from several starting structures in PBEsol, relaxed in VASP, given its energies by single points in our DFT code, corrected for its size, and set against HSE06's band edges", "program": "VASP 6.6.1 for the supercells' structures, with our DFT code for their energies, our DFT code for the band edges and the permittivity, and pydefect 0.10.1 for the correction", "known_error": "Twenty-nine levels of Ti to Cu, nearly all in tetrahedral semiconductors, were 0.2 eV from measured ones on average, but both in gaps of over 3.5 eV were 0.8 too high; formation energies were 0.5 eV off for Schottky and Frenkel pairs, nearly all in halides, and a like calculation of neutral oxygen vacancies was 0.8 eV off. All those tests but the oxygen vacancies' had VASP's energies for the supercells, and not our DFT code's. The cells weren't relaxed again in our DFT code, which would usually change the energies only slightly. A capture's relaxation and emission peak are more sensitive to that."}, "notes": ["Charges from +2 to −2 were calculated, in a supercell of 80 atoms whose images lie 9.8 Å apart. There, at one mean-value k-point, away from Γ, VASP relaxed 24 defect structures with PBEsol, and then, with r²SCAN, the best at each charge that the defect held. A relaxation stops, often at its first step in the second functional, once it is predicted to gain under 4 meV more in the first or 8 meV in the second, and that gain is counted. One that runs out of steps may have up to 50 meV left. The size correction (after Kumagai and Oba) uses a static permittivity of 8.3 to 9.7 by axis.", "The remaining notes are on the crystal's structure and ground state.", "The gap in r²SCAN is typically 20 to 30% too narrow, by our tests."], "caution": "Some of these results are doubtful; see the notes after them.", "structure": {"cell": {"a": 4.681, "c": 8.559}, "sites": [["Mg", "4a", 0, 0, 0], ["Ge", "4b", 0, 0, 0.5], ["N", "8d", 0.2889, 0.25, 0.125]], "relaxed_in": "r²SCAN", "starting_structure": "a calculated one from the Alexandria database"}, "values": {"host_band_gap_eV": 3.96, "stable_charges": [2, 1, 0, -1], "transition_levels": [{"charges": "+2/+1", "above_valence_band_eV": 0.06, "below_conduction_band_eV": 3.9}, {"charges": "+1/0", "above_valence_band_eV": 1.29, "below_conduction_band_eV": 2.67}, {"charges": "0/-1", "above_valence_band_eV": 3.41, "below_conduction_band_eV": 0.55}], "formation_energy_with_fermi_level_at_valence_band_top_eV": {"+2": 1.31, "+1": 1.36, "0": 2.65, "-1": 6.06}, "formation_energy_with_fermi_level_in_mid_gap_eV": 2.65, "growth_for_these_energies": {"chemical_potentials_from_elements_at_0_K_eV": {"Ni": -0.53, "Mg": -0.89}, "in_equilibrium_with": ["elemental Ge", "solid Mg₃N₂ from the Materials Project", "solid NiGe from the Materials Project"]}, "unpaired_electrons": {"+2": 2, "+1": 3, "0": 2, "-1": 1}, "capture_of_a_carrier": {"charge_before": 1, "captures": "electron", "zero_phonon_line_eV": 2.67, "relaxation_energy_eV": 0.6, "mean_phonon_energy_meV": 63, "huang_rhys_factor": null, "classical_barrier_to_nonradiative_capture_eV": null, "emission_peak_if_radiative_eV": 2.07, "emission_width_at_300_K_eV": 0.5}}, "ground_state": {"method": "r²SCAN", "program": "our DFT code", "energy_above_hull_meV_per_atom": 27, "magnetic_order": "none"}, "notes_on_the_results": {"notes": ["Aligned by the mean electrostatic potential, HSE06's valence-band top lies 0.58 eV below r²SCAN's, and its conduction-band bottom 0.17 eV above r²SCAN's, whose gap is 3.21 eV with the supercell's settings. Unless it is said below, a deep level stays put while those edges move, so its depth changes by that edge's shift.", "The formation energies and levels are from single points in our DFT code with r²SCAN, at the same k-point, on the structures that VASP relaxed: the perfect cell's and the defect's at charges of +2, +1, 0, −1 and −2. The elements' energies are our DFT code's too, as the chemical potentials are. The structures, the spins, the orbitals that decide which states count and the relaxation that follows a capture are VASP's. So are r²SCAN's own gap and band edges above.", "At a charge of 0, with two unpaired electrons and 84% of the atoms' spin on one Ni, it has 4 N at 2.01 to 2.05 Å, where Mg had 4 N at 2.08 Å. At a charge of −1, with one unpaired electron and 89% of the atoms' spin on one Ni, it has 4 N at 2.07 Å, where Mg had 4 N at 2.08 Å. At a charge of +1, with three unpaired electrons and 66% of the atoms' spin on one Ni, it has 4 N at 1.96 Å, where Mg had 4 N at 2.08 Å. At a charge of +2, with two unpaired electrons and 69% of the atoms' spin on one Ni, it has 4 N at 1.93 Å, where Mg had 4 N at 2.08 Å.", "By these energies the crystal can't form from N₂ at 1000 K and 1 bar (−1.03 eV for N), so the growth that needs the least of that gas is taken, whether or not it is the best.", "At a charge of +1 the defect can capture an electron from the conduction-band bottom, which frees 2.67 eV. The atoms then move, by 1.3 amu^½ Å in mass-weighted distance, and give 0.60 eV to phonons, so the emission peaks at 2.07 eV. Of that relaxation, 0.18 eV is the correction for the cell's size, mostly for the ions' polarisation beyond it. The motion and its forces are only those within the cell. By the forces that set off that motion, the phonons' mean energy is 63 meV. That makes the band 0.46 eV wide at half its height in the cold, and 0.50 eV at 300 K. The classical barrier to capture and the Huang–Rhys factor are too sensitive to the small forces that were left on the initial structure to be given. Any error in HSE06's gap passes into these energies. Stiff modes rule the phonons' mean energy, so a Huang–Rhys factor made from it would be a lower bound. This isn't the light of a transition within Ni's own d or f shells, which wasn't calculated. In our tests in GaN, this method's emission peaks were 0.15 to 0.9 eV too low.", "Where Ni has a partly filled d or f shell, its levels are less sure, since r²SCAN misplaces such a shell. That near the valence-band top, and at so high a charge, (+2/+1) may not lie in the gap at all, given the error of the correction for the cell's size.", "With the Fermi level at the valence-band top, the formation energy is 11.03 eV at a charge of −2. By these runs that charge is never stable, and in a larger cell the defect may not keep it.", "The level (+2/+1) lies inside r²SCAN's own valence band, and would leave the gap if it moved with that edge to HSE06's. An electron that might trap itself beside it wasn't sought. Only the nearest neighbours are listed, so longer bonds may be left out. HSE06 often makes so wide a gap too narrow, by a few tenths of an eV or, in the widest, by over 2 eV, so levels may lie further from one edge or both than is given, and one just inside the true gap may be missed. The edges' error also passes into the formation energies of charged states, and of those with a shallow or localised carrier.", "The remaining notes are on the crystal's structure and ground state.", "The crystal lies 27 meV per atom above another structure of this formula, one from the Materials Project in space group Pna2_1."]}, "run_times": {"this_property": ["Our DFT code, r²SCAN single point (8 atoms, 5×5×5 k-mesh): 5 s on 4 vCPUs (AMD EPYC).", "Our DFT code, HSE06 single point with band energies (8 atoms, 75 k-points, bands at 2 k-points): 18 s on 16 vCPUs (AMD EPYC).", "Our DFT code, r²SCAN single point with band energies (8 atoms, 6×6×6 k-mesh, bands at 4 k-points): 6 s on 4 vCPUs (AMD EPYC).", "Our DFT code, r²SCAN DFPT Γ-point phonons, permittivity and Born charges with their ground state (8 atoms, 5×5×5 k-mesh, further k-points of its own for the field's response): 35 s on 4 vCPUs (AMD EPYC).", "pydefect, finite-size charge corrections, 25 runs: 2 to 3 s each on 4 vCPUs, summing to 54 s.", "Our DFT code, r²SCAN single point, 6 runs (80 atoms, 1 k-point): from 27 s (charged cell) to 65 s (spin-polarised, charged cell) on 4 vCPUs (Intel Xeon), summing to 4.8 min.", "Its runs, timed or not, include those on the perfect crystal, and any on an element, but not those behind its hull of competing phases."]}}